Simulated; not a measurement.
{"formula": "La4O4Se2S", "space_group": "Amm2", "property": "lattice thermal conductivity", "of": {"temperature_K": 600}, "method": {"name": "the phonons' Boltzmann equation with three-phonon, four-phonon and isotope scattering, and wave-like tunnelling between branches, on forces from r²SCAN", "program": "The DFT code, phono3py 4.13 and FourPhonon 1.3, with our own scripts for the force constants", "known_error": "In our test of r²SCAN near 300 K on 7 crystals with such strongly damped phonons, it was typically a factor of 1.4 from the measured value, and mostly too low."}, "notes": ["The crystal is taken as perfectly ordered, and any mixing of its elements on one kind of site, as in a solid solution, would usually lower the conductivity, and greatly if their masses differ widely.", "The conductivity is a mean over directions, for the perfect lattice as it is at 0 K, whether or not that survives to this temperature.", "The force constants were fitted to the forces in 128 randomly displaced supercells, with Born charges found by perturbation theory with r²SCAN.", "The strongest bonds set the cubic forces' share, which says little of a loosely held atom.", "The carriers' medians are weighted by the heat that each mode carries, and that of the free path needn't be the product of the other two. These medians follow whichever modes still carry the heat, so more scattering can raise them.", "The carriers' speed along a direction is only its part that way, and the figures that name no direction are of the mean.", "Branches are counted from the lowest at each wavevector.", "The phonons' mesh has 910 wavevectors, and a listed mode's share of the heat is that of all its equivalent wavevectors together. The modes nearest Γ also stand for the longer waves that the mesh misses, so their shares, and those of the lowest frequencies, depend on the mesh.", "Tunnelling between branches is in the conductivity, and is left out of the shares of the heat and of the medians.", "An element's sites are numbered in the order in which the structure lists them.", "Wavevectors q are in the reciprocal axes of the conventional cell.", "The remaining notes are on the crystal's structure and ground state.", "The gap in r²SCAN is typically 20 to 30% too narrow, by our tests."], "caution": "Some of these results are doubtful; see the notes after them.", "values": {"conductivity_W_per_m_K": 2.1, "conductivity_by_axis_W_per_m_K": {"a": 2.3, "b": 2.8, "c": 1.1}, "isotopically_pure_conductivity_W_per_m_K": 2.1, "conductivity_in_100_nm_grains_W_per_m_K": 1.8, "conductivity_by_axis_within_one_100_nm_grain_W_per_m_K": {"a": 2.0, "b": 2.5, "c": 0.84}, "frequency_below_which_heat_is_carried_in_100_nm_grains_cm-1": {"50%": 74, "90%": 345}, "percent_of_heat_by_the_lowest_three_branches_in_100_nm_grains": 48, "lattice_thermal_diffusivity_mm2_per_s": 1.1, "isochoric_heat_capacity_MJ_per_m3_K": 1.94, "heat_carriers": {"median_free_path_nm": 6.0, "median_speed_km_per_s": 2.2, "median_lifetime_ps": 3.3, "percent_of_heat_capacity_that_carries_half_the_heat": 2.9}, "heat_carriers_along_the_best_direction": {"median_speed_km_per_s": 1.7, "median_lifetime_ps": 2.6, "percent_of_heat_capacity_that_carries_half_the_heat": 3.4}, "heat_carriers_along_the_worst_direction": {"median_speed_km_per_s": 1.7, "median_lifetime_ps": 9.8, "percent_of_heat_capacity_that_carries_half_the_heat": 0.23}, "frequency_below_which_heat_is_carried_cm-1": {"50%": 64, "90%": 335}, "percent_of_heat_by_frequency_cm-1": {"0 to 50": 42, "50 to 100": 29, "100 to 150": 11, "150 to 200": 4, "200 to 250": 0, "250 to 300": 1, "300 to 350": 5, "350 to 400": 4, "over 400": 4}, "percent_of_heat_by_branch": {"1": 17, "2": 22, "3": 16, "4": 9, "5": 3, "6": 4, "7 to 33": 29}, "modes_that_carry_the_most_heat": [{"branch": 3, "at": "q = (0, 0, 1/5)", "equivalent_wavevectors": 2, "frequency_cm-1": 23, "speed_km_per_s": 4.4, "lifetime_ps": 43, "percent_of_heat": 3.1}, {"branch": 3, "at": "q = (0, 1/13, 0)", "equivalent_wavevectors": 2, "frequency_cm-1": 34, "speed_km_per_s": 5.2, "lifetime_ps": 17, "percent_of_heat": 2.3}, {"branch": 2, "at": "q = (0, 1/13, 1/5)", "equivalent_wavevectors": 4, "frequency_cm-1": 21, "speed_km_per_s": 2.6, "lifetime_ps": 35, "percent_of_heat": 1.8}, {"branch": 1, "at": "q = (1/7, 1/13, 1/5)", "equivalent_wavevectors": 8, "frequency_cm-1": 24, "speed_km_per_s": 2.4, "lifetime_ps": 22, "percent_of_heat": 1.7}, {"branch": 2, "at": "q = (1/7, 0, 0)", "equivalent_wavevectors": 2, "frequency_cm-1": 15, "speed_km_per_s": 2.6, "lifetime_ps": 57, "percent_of_heat": 1.7}, {"branch": 2, "at": "q = (1/7, 1/13, 2/5)", "equivalent_wavevectors": 8, "frequency_cm-1": 33, "speed_km_per_s": 2.4, "lifetime_ps": 22, "percent_of_heat": 1.4}, {"branch": 3, "at": "q = (1/7, 0, 1/5)", "equivalent_wavevectors": 4, "frequency_cm-1": 31, "speed_km_per_s": 4.0, "lifetime_ps": 11, "percent_of_heat": 1.2}, {"branch": 2, "at": "q = (1/7, 1/13, 0)", "equivalent_wavevectors": 4, "frequency_cm-1": 24, "speed_km_per_s": 2.8, "lifetime_ps": 18, "percent_of_heat": 1.1}], "heat_capacity_weighted_anharmonic_linewidth_percent_of_frequency": 4.5, "cubic_forces_at_classical_thermal_displacements_percent_of_harmonic": 22, "four_phonon_percent_of_heat_carrying_phonons_scattering": 11, "tunnelling_percent_of_conductivity": 15}, "structure": {"cell": {"a": 8.497, "b": 4.082, "c": 13.141}, "sites": [["La", "2a", 0, 0, 0], ["La", "2b", 0.5, 0, 0.0249], ["La", "4c", 0.2326, 0, 0.6913], ["O", "2a", 0, 0, 0.5889], ["O", "2b", 0.5, 0, 0.6232], ["O", "4c", 0.2415, 0, 0.0948], ["Se", "4c", 0.3543, 0, 0.3633], ["S", "2a", 0, 0, 0.3149]], "relaxed_in": "r²SCAN", "starting_structure": "a calculated one, made by putting other elements into a structure from the Materials Project or the Crystallography Open Database and relaxing it with the learned potential PET-OMat"}, "ground_state": {"method": "r²SCAN", "program": "dft", "energy_above_hull_meV_per_atom": 2, "magnetic_order": "none"}, "notes_on_the_results": {"notes": ["The conductivity would be 12% higher without four-phonon scattering, and 2% lower in the relaxation-time approximation.", "Our own correction for the longest sound waves, which phono3py's mesh samples poorly, gives 7% of the conductivity.", "The grains' walls are taken to scatter every phonon. The conductivity in grains includes 0.32 W/(m K) of tunnelling, which was calculated again with the walls' scattering added to the modes' widths. The values by axis within one grain include tunnelling.", "Tunnelling isn't calculated again for the mean values without four-phonon scattering and with one isotope of each element, but is held at 0.32 W/(m K).", "By the fitted force constants, the lowest optical mode at Γ is 47 cm⁻¹, moving the atoms mostly along a, with 67% of its kinetic energy on Se and 21% on La (11% on La1); and the lowest mode of the waves that double the cell, at the zone-boundary point q = (0, 0, 1), is 33 cm⁻¹, moving the atoms mostly along a, with 72% of its kinetic energy on La (35% on La3 and 26% on La1) and 18% on Se. Under 40 cm⁻¹ the fit can be off by tens of cm⁻¹, and can hide a weak instability. A mode can be low because its atoms are heavy, so these shares needn't show which atom is held most loosely.", "At 600 K its phonons are strongly damped. Heat then also shifts their frequencies, which is left out, and can change the value by a third or more.", "A separate calculation of its harmonic spectrum, by frozen waves, found no imaginary mode at its own wavevectors."]}, "run_times": {"this_property": ["Drawing of randomly displaced supercells: 2 s on 4 vCPUs (AMD EPYC).", "r²SCAN single point, 110 runs: from 11 s (33 atoms, 4 k-points) to 37 s (55 atoms, 4 k-points) on 4 vCPUs (AMD EPYC), summing to 43 min.", "r²SCAN single point, 22 runs: from 10 s (44 atoms, 2×2×2 k-mesh) to 18 s (55 atoms, 2×2×2 k-mesh) on 16 vCPUs (AMD EPYC), summing to 4.8 min.", "r²SCAN DFPT permittivity and Born charges with their ground state (11 atoms, 80 k-points, further k-points of its own for the field's response): 85 s on 4 vCPUs (AMD EPYC 9R45).", "phono3py and FourPhonon, phonon Boltzmann transport with three-phonon scattering and randomly sampled four-phonon processes, after a fit of force constants to given forces (11 atoms, 910 three-phonon q-points): 3.7 min on 16 vCPUs (AMD EPYC).", "Together these used 5.2 vCPU-hours."]}}